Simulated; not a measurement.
{"formula": "Co2CrTe6", "space_group": "R3", "property": "electric field gradients and quadrupole couplings", "method": {"name": "r²SCAN", "program": "dft", "known_error": "In our tests on 74 crystals, none a known magnet or with a U, 83 quadrupole couplings lay typically 10% from the measured ones, but small ones can be far off, and in four salts with nearly degenerate d orbitals Fe's Mössbauer splittings were mostly 1.6 to 3 times too large."}, "notes": ["The gradients are for atoms at rest. Vzz is the tensor's principal value of largest size. A coupling is the size of eQVzz/h, for the isotope's tabulated quadrupole moment Q (Stone, IAEA, INDC(NDS)-0833, 2021). A site's number counts its element's sites in the structure's order.", "Spin–orbit coupling is left out, which can move the gradients at and beside Te. In our tests it moved some heavy elements' by next to nothing, and Bi's in Bi₂Se₃ by over half.", "The gradients are those of the magnetic state, whose order, uneven filling of the orbitals or slight distortion can give a site a gradient or an asymmetry that the structure's symmetry forbids. Where it makes a site's atoms differ, the largest is given. An NQR line leaves out the hyperfine field of that order, which would split it.", "The remaining notes are on the crystal's structure and ground state.", "r²SCAN can give a metal moments that are too large, or that the real one lacks, and can choose the wrong order."], "caution": "Some of these results are doubtful; see the notes after them.", "structure": {"cell": {"a": 6.685, "c": 16.272}, "sites": [["Co", "3a", 0, 0, 0], ["Co", "3a", 0, 0, 0.1764], ["Cr", "3a", 0, 0, 0.5005], ["Te", "9b", 0.0083, 0.3458, 0.9257], ["Te", "9b", 0.0002, 0.646, 0.4223]], "relaxed_in": "r²SCAN", "starting_structure": "a calculated one from the Alexandria database"}, "values": {"sites": {"Co1": {"Vzz_1e21_V_per_m2": -0.76, "asymmetry": 0.0, "Vzz_axis": "along c (towards a neighbouring Co)", "isotope": "59Co", "quadrupole_coupling_size_MHz": 7.74, "highest_NQR_line_MHz": 1.66}, "Co2": {"Vzz_1e21_V_per_m2": 1.73, "asymmetry": 0.0, "Vzz_axis": "along c", "isotope": "59Co", "quadrupole_coupling_size_MHz": 17.5, "highest_NQR_line_MHz": 3.76}, "Cr": {"Vzz_1e21_V_per_m2": 0.67, "asymmetry": 0.0, "isotope": "53Cr", "quadrupole_coupling_size_MHz": 2.44, "highest_NQR_line_MHz": 1.22}, "Te1": {"Vzz_1e21_V_per_m2": 17.1, "asymmetry": 0.47}, "Te2": {"Vzz_1e21_V_per_m2": -30.1, "asymmetry": 0.66}}}, "ground_state": {"method": "r²SCAN", "program": "dft", "energy_above_hull_meV_per_atom": 140, "magnetic_order": "antiferromagnetic"}, "notes_on_the_results": {"notes": ["At Co1, a coarser mesh of k-points changes the gradient by 6%.", "By Löwdin's projections, Co1's d orbitals hold 7.99 electrons, and dxy + dx²−y² − (dxz + dyz)/2 − dz² is −0.04, with z along the axis of Vzz; Co2's d orbitals hold 7.99 electrons, and dxy + dx²−y² − (dxz + dyz)/2 − dz² is +0.04, with z along the axis of Vzz. These counts move charge from anions to cations, so they compare only between sites with like neighbours, and to about 0.03 electron. A positive imbalance makes Vzz more positive, but uneven p orbitals, which aren't counted, often outweigh it.", "At Cr, Te1 and Te2, a coarser mesh of k-points may change the gradient by up to a quarter, or by 0.04 × 10²¹ V/m² where it is small."]}, "run_times": {"this_property": ["r²SCAN single point with electric field gradients, 2 runs (18 atoms, spin-polarised): 2.9 min (256 k-points) and 4.8 min (500 k-points) on 16 vCPUs (Intel Xeon).", "r²SCAN single point (18 atoms, 256 k-points, spin-polarised): 3.9 min on 16 vCPUs (Intel Xeon).", "Together these used 3.1 vCPU-hours."]}}